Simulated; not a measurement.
{"formula": "CsCuO", "space_group": "Cmcm", "property": "orbital make-up of the electronic states", "method": {"name": "r²SCAN+rVV10, with Löwdin's projections of the states", "program": "our DFT code", "known_error": "In our tests on 61 crystals, our DFT code and VASP agreed within 0.05 eV on a centre and 1 point on a share nine times in ten, but another choice of orbitals often changes a share by 10 to 60% of itself, and typically moves a centre by 0.1 eV, or by 0.3 for an early metal's d and 0.7 for a metal's p."}, "notes": ["Our DFT code projects the states on free atoms' orbitals, made orthogonal by Löwdin's method, and our own script averages over energy, so counts and shares are approximate.", "A shell's centre is the mean energy of the middle 80% of its filled states, over all its element's atoms, and its marks are the means around their 10% and 90% points. Its count includes its share of the bonds, so a formally empty shell has one too.", "What a shell has below the lowest energy that is counted, as in the 2s bands of N, O and F, is left out, so its count can be short.", "Energies are from the valence-band top, and states are counted down to −12 eV, or −17 for Cs 5p. A shell may have gaps between its marks, so its centre is a mean and needn't be a level. Weight in a distant band can pull a mark far out, and the centre too.", "The shares of the highest filled and the lowest empty state are means over any states that are degenerate with them. Those within 0.3 eV can differ, since a flatter band nearby can outweigh that state.", "The empty d shell of Cs isn't projected on, so the other atoms' shares take in part of that weight.", "These states are calculated without spin–orbit coupling, which would split Cs 5p.", "The remaining notes are on the crystal's structure and ground state.", "r²SCAN+rVV10 puts Cu's and Ag's filled d levels too high, so such a compound's gap is typically 0.8 to 1.5 eV too narrow, and can close."], "caution": "Some of these results are doubtful; see the notes after them.", "structure": {"cell": {"a": 5.958, "b": 10.303, "c": 4.925}, "sites": [["Cs", "4c", 0, 0.317, 0.25], ["Cu", "4a", 0, 0, 0], ["O", "4c", 0, 0.8709, 0.25]], "relaxed_in": "r²SCAN+rVV10", "starting_structure": "a measured one from the Crystallography Open Database"}, "values": {"filled_shells": {"Cs 5p": {"electrons_per_atom": 5.9, "centre_eV": -9.31, "lower_mark_eV": -9.7, "upper_mark_eV": -8.7}, "Cu 3d": {"electrons_per_atom": 9.6, "centre_eV": -2.41, "lower_mark_eV": -4.5, "upper_mark_eV": -1.1}, "O 2p": {"electrons_per_atom": 5.2, "centre_eV": -3.74, "lower_mark_eV": -5.6, "upper_mark_eV": -1.0}}, "shares_within_0.3_eV_of_the_valence_band_top_percent": {"Cu 3d": 64, "O 2p": 22, "the rest": 14}, "shares_within_0.3_eV_of_the_conduction_band_bottom_percent": {"O 2p": 8, "Cu 3d": 7, "the rest": 85}, "shares_of_the_highest_filled_state_percent": {"Cu 3d": 64, "O 2p": 25, "the rest": 11}, "shares_of_the_lowest_empty_state_percent": {"Cu 3d": 8, "O 2p": 3, "the rest": 89}}, "ground_state": {"method": "r²SCAN+rVV10", "program": "our DFT code", "energy_above_hull_meV_per_atom": 0, "magnetic_order": "none"}, "notes_on_the_results": {"notes": ["The highest energy at which Cs 5p holds most of the states is −8.78 eV, and the next band begins 2.95 eV above that.", "The rest of the states lies in shells that aren't named, such as most elements' outer s, or in no orbital, as between the atoms. At the conduction-band bottom it is so large that the named shells are a poor description. Most metals' empty p shells aren't projected on, so their neighbours' counts and shares take in part of that weight."]}, "run_times": {"this_property": ["Our DFT code, r²SCAN+rVV10 single point with density of states (6 atoms, 5×5×5 k-mesh, 11×11×11 k-mesh for the density of states): 10 s on 16 vCPUs (AMD EPYC)."]}}